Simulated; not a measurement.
{"material": "GaN with Nd on 25% of the cation sites, stress-free", "series": ["GaN with 12 X on cation sites, in a cell of 48 formula units, stress-free: the element X changes", "GaN with n Nd on cation sites, in a cell of 48 formula units, stress-free: the number n changes"], "method": "Plane-wave PAW DFT in our DFT code, with static nuclei, in a neutral periodic cell of 48 formula units, Ga36Nd12N48. Structures were searched with the learned potential PET-MAD, which also proposed the steps, and relaxed on r²SCAN+rVV10's forces at the k-point (¼, ¼, ¼). Values in r²SCAN, PBEsol and LDA are each relaxed again in that functional, on its own lattice, and HSE06's are single points on the r²SCAN+rVV10 structures. Energies, gaps and charges are taken on four k-points that include Γ, after a search for lower electronic states, which also tries spin in the main method, and in the others if the gap is narrow. A gap is between the last filled and the first empty level there, a defect's included. The smooth cutoff is centred at 570 eV, or 510 eV in HSE06. The cell's size and c/a are free, and it keeps its hexagonal shape. The cations are in one fixed quasi-random arrangement. The 4f shell of Nd is held in the core. Coordinations are Hoppe's effective ones, with their weighted bond lengths. The dopants' and vacancies' sites aren't searched again in the reversed state, so it can differ in energy. Uniform reversal is a climbing elastic band on which the columns of atoms along c are held in step. The atoms are otherwise free. A barrier is its top over the starting state. That top wasn't tested for a second unstable direction, so a lower way may lie beside it. The polarisation is half the charge that a reversal moves along c, by Berry phases. Those phases, and the images' and the reversed state's energies, are at (¼, ¼, ¼). The steepest slope is the field along c at which the band's own path would run downhill throughout. Nothing is relaxed in a field, so it only estimates the intrinsic coercive field. Real films switch by nuclei and moving walls, at lower fields. The free path holds no atoms, and its barrier depends on the cell's size. It was searched with PET-MAD, on which its way between the saddles rests. The other methods have only the saddle that is highest in the main one.", "known_errors": ["The checks against measurements give mean differences, for r²SCAN+rVV10 unless another method is named. Our marks were set beforehand. A value's is in brackets, and changes between compositions or stresses have to be within 50% of their size, with 80% going the right way.", "The polarisation, against the remanent one of AlScN, AlBN, AlYN, AlGdN, GaScN and ZnMgO films: 7% off on 15 values (mark 10%); the changes are 37% off; 6 of 6 go the right way. This met our marks.", "The steepest slope of a uniform reversal's energy against its polarisation, in stress-free cells, against alloy films' coercive fields: 4.0 times as large on 9 values (mark 50%). This missed our marks. In clamped AlScN it's 6 times. Films switch by nuclei and moving walls.", "That slope's relative changes, against those of coercive fields: the changes are 39% off; 12 of 14 go the right way. This met our marks.", "Barriers have no measured values. Other dopants weren't checked, nor the effects of vacancies.", "VASP's r²SCAN+rVV10 differs by 1% on 6 barriers (of 228 meV per formula unit on average).", "In undoped crystals, on 24 barriers (of 409 meV per formula unit on average), the differences from the RPA are 3% for r²SCAN+rVV10, 4% for r²SCAN, 8% for PBEsol, 4% for LDA and 2% for HSE06.", "The free path is searched twice, the second time harder, and the lower sound one is kept. ", "Our DFT code warns that the Berry phases' mesh is coarse, but 2×2×4 k-points changed 7 polarisations by 0.2% at most.", "Another quasi-random arrangement of the dopants changed 12 uniform barriers by 4% on average, and 19 meV per formula unit at most."], "doubts": ["Some of these results are doubtful; see the notes after them."], "starting_state": {"r²SCAN+rVV10": {"a_A": 3.363, "c_A": 5.366, "c_over_a": 1.596, "mean_u": 0.383, "least_and_most_buckling_of_a_column_A": [0.2, 0.79], "volume_per_cation_site_A3": 26.28, "by_element": {"Ga": {"coordination": 3.9, "bond_A": 1.97, "bader_charge_e": 1.62}, "Nd": {"coordination": 4.0, "bond_A": 2.317, "bader_charge_e": 1.88}, "N": {"coordination": 3.5, "bond_A": 1.999, "bader_charge_e": -1.68}}}, "gap_eV": {"r²SCAN+rVV10": 1.84, "HSE06": 2.66}}, "uniform_reversal": {"by the layered hexagonal structure": {"motion": "Each buckled layer flattens, and buckles the other way.", "barrier_meV_per_formula_unit": {"r²SCAN+rVV10": 366.8, "r²SCAN": 364.7, "PBEsol": 333.6, "LDA": 350.4, "HSE06": 360.3}, "polarisation_uC_per_cm2": {"r²SCAN+rVV10": 113.7, "r²SCAN": 113.1, "PBEsol": 112.9, "LDA": 115.4}, "steepest_slope_as_a_field_there_and_back_MV_per_cm": {"r²SCAN+rVV10": [30.7, 29.1], "r²SCAN": [31.3, 29.9], "PBEsol": [27.8, 26.3], "LDA": [29.4, 28.0]}, "reversed_state's_energy_meV_per_formula_unit": {"r²SCAN+rVV10": 12.8, "r²SCAN": 12.6, "PBEsol": 11.4, "LDA": 12.1}, "r²SCAN+rVV10": {"anions'_mean_travel_against_the_cations_A": 1.251, "effective_charge_of_an_anion_over_that_travel_e": -2.98, "images": {"charge_switched_uC_per_cm2": [0.0, 3.7, 11.2, 27.8, 52.6, 81.8, 113.2, 143.3, 172.0, 196.9, 214.6, 223.3, 227.4], "energy_meV_per_formula_unit": [0.0, 8.9, 43.7, 123.9, 238.3, 332.3, 366.5, 336.0, 251.0, 142.4, 60.9, 22.6, 12.8], "largest_force_left_eV_per_A": 0.06}}, "top": {"r²SCAN+rVV10": {"a_A": 3.495, "c_A": 5.022, "c_over_a": 1.437, "mean_u": 0.4996, "least_and_most_buckling_of_a_column_A": [-0.02, 0.03], "volume_per_cation_site_A3": 26.56, "by_element": {"Ga": {"coordination": 3.4, "bond_A": 1.955, "bader_charge_e": 1.62}, "Nd": {"coordination": 4.4, "bond_A": 2.335, "bader_charge_e": 1.89}, "N": {"coordination": 3.0, "bond_A": 1.984, "bader_charge_e": -1.68}}}, "gap_eV": {"r²SCAN+rVV10": 1.16, "HSE06": 1.99}}}}, "lowest_free_path_found": {"search": "PET-MAD relaxed 10 paths, towards 1 reversed state. The one that was kept, by its r²SCAN+rVV10 top, began as the route by the layered hexagonal structure, taken by single columns. It has 19 high summits in PET-MAD, of which r²SCAN+rVV10 refined 5.", "barrier_meV_per_formula_unit": {"r²SCAN+rVV10": 71.8, "r²SCAN": 66.0, "PBEsol": 68.3, "LDA": 73.8, "HSE06": 62.4}, "r²SCAN+rVV10": {"barrier_eV_per_cell": 3.45, "barrier_over_the_lowest_uniform_one": 0.2, "columns_at_the_top": {"under a fifth of the way": 8, "on their way": 1, "over four fifths of the way": 15}}, "top": {"r²SCAN+rVV10": {"a_A": 3.366, "c_A": 5.47, "c_over_a": 1.625, "mean_u": 0.5293, "least_and_most_buckling_of_a_column_A": [-0.85, 0.85], "volume_per_cation_site_A3": 26.84, "by_element": {"Ga": {"coordination": 3.9, "bond_A": 1.961, "bader_charge_e": 1.62}, "Nd": {"coordination": 4.2, "bond_A": 2.353, "bader_charge_e": 1.91}, "N": {"coordination": 3.3, "bond_A": 1.988, "bader_charge_e": -1.69}}}, "gap_eV": {"r²SCAN+rVV10": 1.7, "HSE06": 2.51}}}, "changes": {"from": "GaN, stress-free", "the barrier to uniform reversal by the layered hexagonal structure, in meV per formula unit": {"r²SCAN+rVV10": -123.4, "r²SCAN": -130.7, "PBEsol": -134.5, "LDA": -136.6, "HSE06": -129.4, "methods_agree_on_the_sign": "yes"}, "the barrier on the lowest free path found, in meV per formula unit": {"r²SCAN+rVV10": -54.4, "r²SCAN": -54.0, "PBEsol": -50.2, "LDA": -52.8, "HSE06": -54.0, "methods_agree_on_the_sign": "yes"}, "the polarisation that reverses by the layered hexagonal structure, in μC/cm²": {"r²SCAN+rVV10": -20.5, "r²SCAN": -20.4, "PBEsol": -20.8, "LDA": -21.2, "methods_agree_on_the_sign": "yes"}}, "r²SCAN+rVV10_structure_at_the_top_by_the_layered_hexagonal_structure": {"cell_A": [[10.484, 0.0, 0.0], [0.0, 12.106, 0.0], [0.0, 0.0, 10.045]], "fractional_positions": {"Ga": "0.9925 0.0121 0.9867; 0.1494 0.2559 0.9834; 0.9968 0.1637 0.2414; 0.1627 0.4135 0.2132; 0.9957 0.0029 0.4593; 0.1532 0.2510 0.4600; 0.9869 0.1699 0.7030; 0.1427 0.4166 0.7236; 0.9946 0.4954 0.9647; 0.0064 0.6732 0.2500; 0.1493 0.9215 0.2257; 0.9947 0.4991 0.4712; 0.1592 0.7568 0.4681; 0.9895 0.6688 0.6905; 0.1477 0.9241 0.7209; 0.3271 0.1757 0.2231; 0.4995 0.4049 0.2285; 0.5064 0.2465 0.4713; 0.3325 0.4938 0.9704; 0.5082 0.7325 0.9377; 0.5079 0.9322 0.2212; 0.5108 0.7474 0.4983; 0.5140 0.9057 0.7188; 0.8438 0.2522 0.9690; 0.6718 0.1562 0.2499; 0.6725 0.9964 0.4871; 0.8329 0.2479 0.4729; 0.6796 0.1617 0.7026; 0.8432 0.4182 0.7091; 0.6760 0.5058 0.9633; 0.8339 0.7431 0.9667; 0.8395 0.9209 0.2515; 0.6751 0.4988 0.4721; 0.8369 0.7532 0.4717; 0.6898 0.6693 0.7087; 0.8453 0.9195 0.6919", "Nd": "0.1352 0.7532 0.9709; 0.3343 0.9993 0.9781; 0.5141 0.2537 0.9898; 0.3364 0.9941 0.4693; 0.3142 0.1764 0.7213; 0.5162 0.4183 0.7173; 0.3364 0.6682 0.2162; 0.3219 0.4857 0.4627; 0.3208 0.6701 0.7196; 0.6868 0.9858 0.9616; 0.8389 0.4125 0.2233; 0.6697 0.6770 0.2232", "N": "0.9924 0.0070 0.2315; 0.1562 0.2475 0.2202; 0.0014 0.1617 0.4697; 0.1337 0.4033 0.4528; 0.9959 0.0099 0.7148; 0.1249 0.2649 0.7248; 0.9947 0.1711 0.9754; 0.1579 0.4202 0.9844; 0.0226 0.5183 0.2283; 0.1520 0.7630 0.2195; 0.0052 0.6627 0.4761; 0.1419 0.9113 0.4430; 0.9964 0.5075 0.7072; 0.1322 0.7675 0.7174; 0.9657 0.6453 0.9644; 0.1436 0.9365 0.0025; 0.3436 0.0121 0.2249; 0.5032 0.2408 0.2347; 0.3275 0.1925 0.4714; 0.5255 0.4057 0.4738; 0.3186 0.9800 0.7174; 0.5236 0.2324 0.7230; 0.3092 0.1878 0.9725; 0.5072 0.4386 0.9675; 0.3346 0.4689 0.2183; 0.4982 0.7836 0.2238; 0.3303 0.6868 0.4729; 0.5275 0.9046 0.5128; 0.3053 0.4801 0.7166; 0.5268 0.7390 0.7116; 0.3438 0.6557 0.9663; 0.5038 0.8858 0.9274; 0.6721 0.9970 0.2342; 0.8327 0.2278 0.2589; 0.6628 0.1575 0.4694; 0.8335 0.4197 0.4723; 0.6852 0.0007 0.7145; 0.8306 0.2539 0.6828; 0.7017 0.1691 0.9808; 0.8371 0.4110 0.9601; 0.6454 0.4900 0.2121; 0.8586 0.7646 0.2598; 0.6686 0.6602 0.4711; 0.8357 0.9231 0.4729; 0.7017 0.5147 0.7242; 0.8375 0.7584 0.6791; 0.6746 0.6674 0.9626; 0.8697 0.8934 0.9701"}}, "notes_on_the_results": {"doubts": ["The free path's top lies at 1.95 eV a cell in PET-MAD and 3.47 in r²SCAN+rVV10, where an atom has moved 0.18 Å from the path. So the search is a poor guide here, and it wasn't tested that this saddle still joins the two states."]}, "run_times": ["one route's r²SCAN+rVV10 relaxations and elastic bands in our DFT code, with starts and steps from PET-MAD (96 atoms): 1,651 s on 8 vCPUs (AMD EPYC 9755).", "a search for paths with PET-MAD, and its r²SCAN+rVV10 saddles in our DFT code, 2 runs (96 atoms): 2,828 to 5,547 s each on 16 vCPUs (Intel Xeon 6975P-C).", "r²SCAN+rVV10 single points in our DFT code, with a search for lower electronic states and Bader charges (96 atoms): 922 s on 8 vCPUs (AMD EPYC 9755).", "the phases, bands and saddle relaxed again in r²SCAN, in our DFT code, with steps from PET-MAD (96 atoms): 2,074 s on 8 vCPUs (AMD EPYC 9755).", "r²SCAN single points in our DFT code, with a search for lower electronic states (96 atoms): 428 s on 8 vCPUs (AMD EPYC 9755).", "the phases, bands and saddle relaxed again in PBEsol, in our DFT code, with steps from PET-MAD (96 atoms): 1,042 s on 8 vCPUs (AMD EPYC 9755).", "PBEsol single points in our DFT code, with a search for lower electronic states (96 atoms): 358 s on 8 vCPUs (AMD EPYC 9755).", "the phases, bands and saddle relaxed again in LDA, in our DFT code, with steps from PET-MAD (96 atoms): 1,094 s on 8 vCPUs (AMD EPYC 9755).", "LDA single points in our DFT code, with a search for lower electronic states (96 atoms): 227 s on 8 vCPUs (AMD EPYC 9755).", "HSE06 single points in our DFT code, with a search for lower electronic states (96 atoms): 80 s on one H100.", "r²SCAN+rVV10 single points in our DFT code, with a search for lower electronic states and Berry phases (96 atoms): 607 s on 8 vCPUs (AMD EPYC 9755).", "r²SCAN single points in our DFT code, with a search for lower electronic states and Berry phases (96 atoms): 608 s on 8 vCPUs (AMD EPYC 9755).", "PBEsol single points in our DFT code, with a search for lower electronic states and Berry phases (96 atoms): 444 s on 8 vCPUs (AMD EPYC 9755).", "LDA single points in our DFT code, with a search for lower electronic states and Berry phases (96 atoms): 377 s on 8 vCPUs (AMD EPYC 9755)."]}